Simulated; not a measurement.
{"material": "amorphous SiO₂/largely crystalline HfO₂ with an oxide layer of 75% Sr and 25% Nb", "family": "dipole layers between amorphous silica and largely crystalline hafnia", "design": {"dopant": "Nb", "codopant": "Sr", "share": 75}, "added_cations_1e14_per_cm2": {"Nb": 1.81, "Sr": 5.44}, "method": "Learned potentials made this structure. NEP89 quenched the two films, and PET-MAD relaxed them, and then, with every mass set to 25 u, melted the middle of the stack at 5000 K, held it at 3200 K for 4.5 ps, cooled it to 1400 K in 9 ps and then to 100 K, and relaxed it. r²SCAN at 500 eV (PAW, Γ point, dipole correction) then relaxed it for up to 12 steps, towards 0.12 eV/Å. Atoms tagged 0 stayed where the potentials put them, and those tagged 2 moved as one body. The undoped stacks' and crystalline oxides' values were calculated beforehand in the DFT code, with the same PAW files. A threshold shift is the vacuum step of a blank, which is the same stack with a layer of HfO₂, less this stack's.", "check_against_measurements": "This method missed its check: for six elements, differences between mean shifts were 0.32 V off, where 0.25 was allowed and predicting no change gives 0.44. That supports a large change's direction, and not its size. The other quantities are unchecked. No measured shift was compared for Nb. Measured with Sr alone, in other stacks: the most negative of five caps of unknown dose (Kirsch et al., Applied Physics Letters, 2008), whose shifts were 0.25 to 0.6 V in size (Sivasubramani et al., VLSI Symposium 2007).", "limits": "There is no silicon channel, gate metal or fixed charge, and the layer was put at the interface by hand. The potentials have no explicit long-range electrostatics. PET-MAD's energies favour large dipoles more than r²SCAN's do, so it probably exaggerates differences between layers. The slab's free faces can set its gap. The melt's height is fixed by an assumed volume for each oxide, which the added thickness mostly repeats.", "note": "This is one small glass. Its step scatters from glass to glass by 0.6 to 1.2 V, depending on the layer, so only the mean of many is a prediction. A state's shares are as the DFT code divides it among the atoms, and another division would give other shares.", "zero_of_the_shifts": "The blank only adds HfO₂ to HfO₂, which should shift nothing, yet its vacuum step lies 0.26 ± 0.05 V from that of the stack with no layer, for an unknown cause. So the zero of these shifts is unsure by about that much, and those from the blank were mostly more negative than the measured ones.", "threshold_shift_of_all_cells_V": {"mean": -0.974, "standard_error": 0.083, "cells": 128, "mean_from_the_stack_with_no_layer": -0.709}, "r2SCAN": {"vacuum_step_hafnia_less_silica_eV": 0.91, "slab_gap_eV": 3.279, "highest_filled_state_shares": {"O": 0.95, "Si": 0.0, "Hf": 0.05, "Sr": 0.0, "Nb": 0.0}, "lowest_empty_state_shares": {"O": 0.68, "Si": 0.25, "Hf": 0.0, "Sr": 0.03, "Nb": 0.03}, "threshold_shift_V": -2.305, "largest_force_left_eV_per_angstrom": 0.088, "dopants": {"Nb": {"effective_coordination_number": 4.32, "oxygen_bond_angstrom": 1.898, "share_of_its_oxygens_on_Si": 0.33, "share_of_its_oxygens_on_Hf": 0.44}, "Sr": {"effective_coordination_number": 5.38, "oxygen_bond_angstrom": 2.541, "share_of_its_oxygens_on_Si": 0.8, "share_of_its_oxygens_on_Hf": 0.24}}, "Si_O_Si_bridges": 41, "oxygens_on_one_Si": 15, "O_O_bonds": 0}, "structure_from_the_learned_potentials": {"cell_angstrom": [10.5, 10.5, 29.0], "elements": "O O Si O Si O O O O O Si Si O O O O O O O Si O O Si O O O O O Si O O O O Si O Si O Si O O Si O O O Si O O O Si O Si Si Si Si Si O O O O O O O O O Si Si Si Si O Si O Si O O O Hf O O O O O O O Hf Hf O O O O O Hf Hf O O O O O O Hf Hf O O Hf O Hf O O Hf Hf O Hf Hf O O Hf O Hf O O Hf O O O O O O Hf O Hf O O Hf O O O Hf O Hf Hf O O Hf Hf O O Sr Nb O O O Sr O Sr O O O O Nb O Sr O Sr Sr", "tags": "1110110010000111110001001100101010111010100110110100000000110000011111112122121211122221112122111121111112211221122212222121222211221112112221121111111111111111111", "positions_angstrom": [[3.229, 7.044, 13.939], [0.016, 4.179, 9.604], [1.399, 0.669, 9.248], [2.556, 7.418, 8.583], [10.314, 9.443, 16.178], [5.992, 2.895, 12.432], [2.048, 0.667, 7.756], [3.734, 3.728, 5.822], [1.297, 9.629, 9.697], [0.396, 8.59, 7.538], [4.088, 7.032, 8.232], [5.14, 9.681, 6.703], [4.251, 5.845, 7.145], [5.365, 7.818, 12.185], [3.942, 9.319, 10.581], [5.478, 4.863, 14.125], [0.294, 7.36, 9.905], [0.59, 5.608, 11.765], [7.866, 5.01, 7.433], [4.957, 4.532, 6.507], [5.914, 10.472, 7.905], [8.331, 10.417, 8.988], [1.022, 4.642, 8.396], [4.654, 8.32, 7.442], [7.871, 1.772, 10.697], [6.503, 8.933, 10.121], [7.579, 8.41, 7.734], [7.849, 2.363, 8.172], [6.849, 4.133, 13.195], [9.134, 9.117, 5.661], [1.95, 3.285, 11.57], [1.551, 3.405, 7.484], [6.97, 4.31, 9.803], [1.189, 8.236, 8.886], [7.194, 0.534, 12.923], [10.055, 6.826, 11.258], [5.585, 7.869, 18.234], [7.139, 3.821, 8.252], [1.014, 8.594, 15.508], [9.204, 5.132, 5.29], [1.199, 4.433, 10.821], [6.347, 9.361, 5.628], [3.873, 10.435, 6.03], [2.221, 4.956, 9.503], [5.141, 8.238, 10.644], [7.524, 7.031, 5.547], [6.564, 5.504, 12.129], [10.387, 1.398, 9.352], [2.306, 0.413, 6.172], [2.711, 1.163, 10.156], [7.704, 5.474, 5.885], [7.001, 9.549, 8.728], [0.225, 5.644, 5.678], [2.143, 3.384, 5.942], [7.676, 8.526, 6.108], [5.615, 3.677, 7.723], [6.231, 4.824, 5.478], [2.024, 1.841, 5.439], [4.86, 6.929, 9.663], [8.305, 3.993, 12.228], [0.423, 7.21, 5.222], [0.58, 5.734, 7.272], [1.295, 9.807, 5.506], [1.266, 4.502, 5.113], [0.193, 8.676, 5.946], [5.703, 10.498, 16.329], [7.745, 5.004, 11.08], [8.695, 1.437, 9.33], [8.695, 6.172, 10.588], [6.648, 1.48, 11.783], [5.241, 1.101, 10.918], [3.759, 0.335, 11.188], [9.209, 6.928, 22.052], [5.28, 2.452, 18.906], [7.459, 9.68, 23.826], [5.712, 8.392, 23.446], [2.208, 10.472, 18.243], [2.214, 4.408, 21.862], [1.01, 5.604, 17.038], [3.963, 1.998, 23.885], [0.255, 0.556, 16.407], [3.994, 0.304, 20.107], [3.646, 5.947, 16.898], [9.216, 3.149, 23.45], [0.461, 0.564, 22.352], [5.717, 4.4, 21.866], [0.465, 1.998, 23.879], [7.669, 8.312, 19.484], [0.477, 0.428, 20.133], [7.624, 3.042, 19.856], [9.21, 8.392, 23.444], [9.229, 9.592, 19.686], [3.957, 9.682, 23.82], [7.461, 7.24, 23.873], [4.153, 5.382, 20.169], [0.334, 8.367, 20.017], [4.016, 8.258, 20.166], [5.8, 5.209, 18.165], [7.461, 5.809, 22.346], [3.8, 1.246, 18.206], [7.316, 0.28, 20.198], [2.011, 4.171, 14.845], [7.251, 6.663, 18.222], [9.032, 0.649, 18.349], [4.032, 6.695, 18.663], [3.958, 7.242, 23.872], [3.961, 4.437, 23.818], [0.546, 1.362, 18.27], [7.248, 1.603, 18.433], [0.457, 9.683, 23.817], [3.96, 5.811, 22.346], [5.739, 9.303, 19.781], [7.368, 5.601, 20.157], [7.465, 1.996, 23.887], [3.962, 0.564, 22.358], [0.463, 4.439, 23.814], [2.545, 4.352, 16.672], [5.715, 9.65, 21.868], [2.212, 6.93, 22.048], [5.716, 3.146, 23.453], [2.214, 1.678, 22.064], [9.08, 5.85, 18.223], [5.711, 6.924, 22.056], [7.466, 3.345, 17.237], [2.209, 9.654, 21.862], [9.214, 4.403, 21.863], [2.214, 3.15, 23.448], [5.714, 1.675, 22.071], [2.218, 9.243, 19.833], [5.709, 10.455, 18.059], [9.212, 1.679, 22.066], [7.463, 0.561, 22.359], [0.317, 5.651, 20.143], [2.254, 7.641, 18.507], [9.029, 9.571, 15.214], [2.21, 8.394, 23.442], [9.933, 8.665, 17.645], [5.83, 4.129, 19.862], [0.46, 5.813, 22.34], [7.466, 4.436, 23.821], [9.205, 9.654, 21.866], [9.238, 4.413, 19.702], [0.378, 6.859, 18.47], [0.462, 7.243, 23.868], [7.043, 6.142, 16.227], [8.736, 1.487, 14.918], [4.573, 6.222, 13.058], [9.717, 7.651, 12.557], [4.192, 0.687, 16.258], [2.32, 2.579, 17.833], [0.814, 6.382, 14.473], [3.784, 5.151, 11.9], [3.185, 9.377, 14.794], [4.616, 3.551, 16.239], [5.703, 9.257, 15.35], [6.916, 1.055, 16.313], [3.368, 0.437, 12.721], [6.316, 4.364, 16.202], [7.486, 3.679, 14.625], [3.444, 2.834, 13.625], [10.238, 3.088, 18.7], [4.17, 3.49, 10.174], [7.56, 8.71, 13.657]]}, "structure_after_r2SCAN": {"cell_angstrom": [10.5, 10.5, 29.0], "elements": "O O Si O Si O O O O O Si Si O O O O O O O Si O O Si O O O O O Si O O O O Si O Si O Si O O Si O O O Si O O O Si O Si Si Si Si Si O O O O O O O O O Si Si Si Si O Si O Si O O O Hf O O O O O O O Hf Hf O O O O O Hf Hf O O O O O O Hf Hf O O Hf O Hf O O Hf Hf O Hf Hf O O Hf O Hf O O Hf O O O O O O Hf O Hf O O Hf O O O Hf O Hf Hf O O Hf Hf O O Sr Nb O O O Sr O Sr O O O O Nb O Sr O Sr Sr", "tags": "1110110010000111110001001100101010111010100110110100000000110000011111112122121211122221112122111121111112211221122212222121222211221112112221121111111111111111111", "positions_angstrom": [[3.087, 7.13, 13.766], [0.022, 4.162, 9.593], [1.382, 0.669, 9.245], [2.556, 7.418, 8.583], [10.228, 9.618, 15.926], [5.937, 2.908, 12.303], [2.048, 0.667, 7.756], [3.734, 3.728, 5.822], [1.268, 9.631, 9.69], [0.396, 8.59, 7.538], [4.088, 7.032, 8.232], [5.14, 9.681, 6.703], [4.251, 5.845, 7.145], [5.31, 7.858, 12.164], [3.93, 9.326, 10.485], [5.305, 4.789, 13.95], [0.293, 7.34, 9.867], [0.547, 5.605, 11.723], [7.866, 5.01, 7.433], [4.957, 4.532, 6.507], [5.914, 10.472, 7.905], [8.336, 10.416, 8.963], [1.022, 4.642, 8.396], [4.654, 8.32, 7.442], [7.865, 1.774, 10.665], [6.509, 8.94, 10.121], [7.579, 8.41, 7.734], [7.849, 2.363, 8.172], [6.754, 4.169, 13.082], [9.134, 9.117, 5.661], [1.997, 3.306, 11.542], [1.551, 3.405, 7.484], [6.93, 4.322, 9.776], [1.189, 8.236, 8.886], [7.11, 0.54, 12.843], [10.017, 6.814, 11.196], [5.501, 8.116, 17.924], [7.139, 3.821, 8.252], [0.887, 8.706, 15.281], [9.204, 5.132, 5.29], [1.217, 4.441, 10.811], [6.347, 9.361, 5.628], [3.873, 10.435, 6.03], [2.216, 4.976, 9.476], [5.13, 8.251, 10.62], [7.524, 7.031, 5.547], [6.52, 5.556, 12.057], [10.378, 1.4, 9.323], [2.306, 0.413, 6.172], [2.683, 1.165, 10.14], [7.704, 5.474, 5.885], [7.001, 9.549, 8.728], [0.225, 5.644, 5.678], [2.143, 3.384, 5.942], [7.676, 8.526, 6.108], [5.615, 3.677, 7.723], [6.231, 4.824, 5.478], [2.024, 1.841, 5.439], [4.895, 6.944, 9.631], [8.252, 4.011, 12.15], [0.423, 7.21, 5.222], [0.58, 5.734, 7.272], [1.295, 9.807, 5.506], [1.266, 4.502, 5.113], [0.193, 8.676, 5.946], [5.65, 10.74, 16.053], [7.712, 5.042, 11.029], [8.696, 1.434, 9.314], [8.677, 6.169, 10.484], [6.6, 1.481, 11.697], [5.223, 1.09, 10.81], [3.752, 0.329, 11.13], [9.128, 7.167, 21.728], [5.203, 2.665, 18.684], [7.379, 9.92, 23.502], [5.631, 8.631, 23.122], [2.17, 10.687, 17.896], [2.133, 4.648, 21.538], [0.921, 5.8, 16.766], [3.882, 2.237, 23.56], [0.21, 0.724, 16.094], [3.907, 0.529, 19.786], [3.591, 6.179, 16.56], [9.135, 3.389, 23.126], [0.38, 0.804, 22.028], [5.636, 4.639, 21.541], [0.384, 2.238, 23.555], [7.582, 8.552, 19.178], [0.419, 0.649, 19.796], [7.555, 3.266, 19.596], [9.129, 8.632, 23.12], [9.151, 9.817, 19.383], [3.876, 9.922, 23.496], [7.38, 7.48, 23.548], [4.064, 5.606, 19.833], [0.262, 8.59, 19.726], [3.932, 8.481, 19.851], [5.713, 5.483, 17.875], [7.38, 6.048, 22.022], [3.741, 1.496, 17.912], [7.232, 0.507, 19.879], [2.041, 4.271, 14.651], [7.182, 6.924, 17.919], [8.963, 0.881, 18.04], [3.956, 6.937, 18.35], [3.878, 7.482, 23.548], [3.88, 4.677, 23.494], [0.474, 1.58, 17.962], [7.181, 1.832, 18.189], [0.376, 9.923, 23.492], [3.879, 6.051, 22.022], [5.643, 9.535, 19.477], [7.298, 5.844, 19.82], [7.384, 2.235, 23.563], [3.881, 0.804, 22.034], [0.382, 4.678, 23.489], [2.467, 4.571, 16.476], [5.634, 9.89, 21.543], [2.131, 7.17, 21.724], [5.635, 3.386, 23.128], [2.133, 1.918, 21.74], [9.002, 6.097, 17.893], [5.63, 7.164, 21.732], [7.365, 3.622, 17.062], [2.128, 9.894, 21.538], [9.133, 4.643, 21.538], [2.133, 3.389, 23.124], [5.634, 1.914, 21.747], [2.141, 9.476, 19.518], [5.604, 10.707, 17.759], [9.131, 1.918, 21.742], [7.382, 0.801, 22.035], [0.238, 5.867, 19.815], [2.174, 7.877, 18.172], [8.926, 9.735, 14.997], [2.129, 8.634, 23.117], [9.83, 8.9, 17.398], [5.761, 4.369, 19.562], [0.38, 6.053, 22.016], [7.385, 4.676, 23.496], [9.124, 9.893, 21.542], [9.153, 4.64, 19.372], [0.298, 7.097, 18.189], [0.381, 7.482, 23.544], [6.919, 6.365, 15.892], [8.712, 1.61, 14.637], [4.44, 6.262, 12.974], [9.638, 7.642, 12.477], [4.14, 0.937, 15.896], [2.229, 2.794, 17.59], [0.718, 6.464, 14.314], [3.691, 5.391, 11.659], [3.115, 9.387, 14.767], [4.52, 3.67, 16.156], [5.65, 9.425, 15.18], [6.85, 1.306, 16.032], [3.395, 0.413, 12.665], [6.189, 4.573, 16.017], [7.407, 3.8, 14.508], [3.577, 2.643, 13.914], [10.149, 3.315, 18.356], [4.147, 3.487, 10.247], [7.454, 8.685, 13.609]]}, "run_times": ["melt and quench of 2 cells with the learned potential PET-MAD, 64 runs (163 atoms): 3,030 to 8,620 s each on 4 vCPUs (AMD EPYC, Intel Xeon).", "r²SCAN relaxation, 128 runs (163 atoms): 146 to 1,236 s each on 16 vCPUs (AMD EPYC, Intel Xeon).", "HSE06 single point, 4 runs (163 atoms): 432 to 804 s each on 16 vCPUs (AMD EPYC)."]}